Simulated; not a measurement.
{"formula": "Ba2RhZnN", "space_group": "P2_1/m", "property": "Bader charges", "method": {"name": "r²SCAN+rVV10, with Bader's analysis of the density", "program": "our DFT code", "known_error": "In our tests on over 100 crystals, our DFT code's and VASP's mean charges of an element differed by 0.01 e in the median, and by about 0.3 e at most, in perchlorates, where our DFT code's match a calculation with all the electrons."}, "notes": ["A Bader charge is not an oxidation state: in a salt it's usually smaller, and in an alloy it also counts how the atoms share the space.", "Our own script averages the atoms' charges, and gives any maximum of the density on a bond between two like atoms of a non-metal or metalloid to those atoms.", "Electrons between the atoms, as in an electride, count as an atom's unless the density has a maximum there."], "structure": {"cell": {"a": 7.012, "b": 4.209, "c": 9.41, "beta": 111.88}, "sites": [["Ba", "2e", 0.2099, 0.25, 0.3776], ["Ba", "2e", 0.2167, 0.25, 0.97], ["Rh", "2e", 0.51, 0.25, 0.7467], ["Zn", "2e", 0.6767, 0.25, 0.3002], ["N", "2e", 0.8037, 0.25, 0.8283]], "relaxed_in": "r²SCAN+rVV10", "starting_structure": "a calculated one from the Alexandria database"}, "values": {"mean_charges_e": {"Ba": 1.26, "Rh": -0.67, "Zn": -0.38, "N": -1.47}, "mean_basin_volumes_Å3": {"Ba": 28.6, "Rh": 26.2, "Zn": 28.3, "N": 17.2}}, "ground_state": {"method": "r²SCAN+rVV10", "program": "our DFT code", "energy_above_hull_meV_per_atom": 92, "magnetic_order": "none"}, "run_times": {"this_property": ["Our DFT code, r²SCAN+rVV10 single point with Bader charges (10 atoms, 324 k-points): 23 s on 16 vCPUs (Intel Xeon)."]}}